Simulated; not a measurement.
{"formula": "Rb2NaAl2(PO4)3", "space_group": "P2_1/c", "property": "Bader charges", "method": {"name": "r²SCAN, with Bader's analysis of the density", "program": "our DFT code", "known_error": "In our tests on over 100 crystals, our DFT code's and VASP's mean charges of an element differed by 0.01 e in the median, and by about 0.3 e at most, in perchlorates, where our DFT code's match a calculation with all the electrons."}, "notes": ["Sites are numbered by element in the order of the structure's list, and are given only where an element's atoms differ by 0.05 e or more.", "A Bader charge is not an oxidation state: in a salt it's usually smaller, and in an alloy it also counts how the atoms share the space.", "Our own script averages the atoms' charges, and gives any maximum of the density on a bond between two like atoms of a non-metal or metalloid to those atoms.", "The remaining notes are on the crystal's structure and ground state.", "The gap in r²SCAN is typically 20 to 30% too narrow, by our tests."], "values": {"mean_charges_e": {"Rb": 0.9, "Na": 0.89, "Al": 2.6, "P": 3.89, "O": -1.63}, "charges_of_unlike_sites_e": {"O1": -1.64, "O2": -1.62, "O3": -1.66, "O4": -1.65, "O5": -1.6, "O6": -1.63, "O7": -1.59, "O8": -1.59, "O9": -1.66, "O10": -1.65, "O11": -1.64, "O12": -1.63}, "mean_basin_volumes_Å3": {"Rb": 26.3, "Na": 8.4, "Al": 3.5, "P": 2.7, "O": 17.1}}, "structure": {"cell": {"a": 4.849, "b": 8.198, "c": 28.349, "beta": 90.62}, "sites": [["Rb", "4e", 0.2239, 0.1432, 0.4522], ["Rb", "4e", 0.2382, 0.0207, 0.8292], ["Na", "4e", 0.2802, 0.5524, 0.5462], ["Al", "4e", 0.232, 0.0302, 0.2928], ["Al", "4e", 0.3142, 0.1876, 0.6042], ["P", "4e", 0.1963, 0.6904, 0.4521], ["P", "4e", 0.2576, 0.6614, 0.1428], ["P", "4e", 0.2743, 0.2162, 0.7086], ["O", "4e", 0.0368, 0.128, 0.339], ["O", "4e", 0.0822, 0.0874, 0.7281], ["O", "4e", 0.1179, 0.2243, 0.0589], ["O", "4e", 0.1901, 0.2365, 0.1572], ["O", "4e", 0.2338, 0.508, 0.4587], ["O", "4e", 0.2546, 0.1249, 0.2363], ["O", "4e", 0.2683, 0.6763, 0.6179], ["O", "4e", 0.2805, 0.7098, 0.9947], ["O", "4e", 0.3127, 0.5244, 0.1048], ["O", "4e", 0.349, 0.7515, 0.9067], ["O", "4e", 0.4246, 0.659, 0.793], ["O", "4e", 0.4666, 0.6477, 0.1831]], "relaxed_in": "r²SCAN", "starting_structure": "a calculated one from the Materials Project"}, "ground_state": {"method": "r²SCAN", "program": "our DFT code", "energy_above_hull_meV_per_atom": 0, "magnetic_order": "none"}, "run_times": {"this_property": ["Our DFT code, r²SCAN single point with Bader charges (80 atoms, 36 k-points): 59 s on 16 vCPUs (AMD EPYC)."]}}